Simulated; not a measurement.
{"formula": "Mg2SiO4", "space_group": "Pnma", "property": "point defect", "of": {"defect": "Si on Mg's site", "site": ["Mg", "4c", 0.2232, 0.25, 0.4913]}, "method": {"name": "HSE06 supercell at one k-point, with the atoms held where r²SCAN left them after a search in PBEsol, and corrected for its size", "program": "VASP 6.6.1, with our DFT code for the band gap and the permittivities, and pydefect 0.10.1 for the correction", "known_error": "This sort of defect wasn't checked systematically, but donors' levels deeper than 0.1 eV were 0.3 eV from measured ones on average, and anion vacancies' 0.5 eV."}, "notes": ["Only the nearest neighbours are listed, so longer bonds may be left out.", "The remaining notes are on the crystal's structure and ground state.", "The gap in r²SCAN is typically 20 to 30% too narrow, by our tests."], "caution": "Some of these results are doubtful; see the notes after them.", "values": {"host_band_gap_eV": 6.7, "stable_charges": [2, 0], "further_charges_may_be_stable": true, "transition_levels": [{"charges": "+2/0", "above_valence_band_eV": 4.9, "below_conduction_band_eV": 1.79}]}, "structure": {"cell": {"a": 10.184, "b": 5.974, "c": 4.752}, "sites": [["Mg", "4a", 0, 0, 0], ["Mg", "4c", 0.2232, 0.25, 0.4913], ["Si", "4c", 0.4062, 0.25, 0.9259], ["O", "4c", 0.0535, 0.25, 0.7221], ["O", "4c", 0.4085, 0.25, 0.2659], ["O", "8d", 0.163, 0.5326, 0.2764]], "relaxed_in": "r²SCAN", "starting_structure": "a measured one from the Crystallography Open Database"}, "ground_state": {"method": "r²SCAN", "program": "our DFT code", "energy_above_hull_meV_per_atom": 0, "magnetic_order": "none"}, "notes_on_the_results": {"notes": ["Charges from +2 to 0 were calculated, in a supercell of 112 atoms whose images lie 11.2 Å apart. There, at one mean-value k-point, away from Γ, VASP relaxed ten defect structures with PBEsol, and then, with r²SCAN, the best at each charge that the defect held. A relaxation stops, often at its first step in the second functional, once it is predicted to gain under 4 meV more in the first or 8 meV in the second, and that gain is counted. One that runs out of steps may have up to 50 meV left. The size correction (after Kumagai and Oba) uses a static permittivity of 6.7 to 7.2 by axis. Of two sites it is on the one that is lowest at a charge of +2, by 0.04 eV in PBEsol. Its other charges were started only there, and on another site its levels may differ.", "VASP then ran HSE06 on three of the defect's structures and on the perfect cell, with the atoms held. Those are the states that were stable in r²SCAN or might become so, and the hybrid hasn't tested any other charge. The valence-band top is the perfect cell's highest level, moved by r²SCAN's step from its k-point to the true top, and the gap of 6.7 eV is HSE06's by our DFT code.", "As the Fermi level rises through the gap, the defect's charge goes from +2 to 0. (+2/0) lies 4.90 eV above the valence-band top and 1.79 eV below the conduction-band bottom. It takes more than one electron at once (negative U), and there the charge +1 lies 0.28 eV higher. No negative state was found to be stable in the gap.", "Counting from the valence-band top, the study from r²SCAN's energies, in the same gap, has (+2/0) at 4.94 eV.", "At a charge of +2, it has 6 O at 1.79 to 1.94 Å, where Mg had 6 O at 2.05 to 2.21 Å. At a charge of 0, it has 3 O at 1.88 to 2.08 Å, where Mg had 6 O at 2.05 to 2.21 Å (of which 3 O are now 2.50 to 2.68 Å away).", "No run was made at a negative charge, since the search stops where PBEsol shows no level of the defect's own for more electrons, so such a state isn't ruled out.", "HSE06 often makes so wide a gap too narrow, by a few tenths of an eV or, in the widest, by over 2 eV, so levels may lie further from one edge or both than is given, and one just inside the true gap may be missed.", "The remaining notes are on the crystal's structure and ground state.", "Only estimates put some other structures of this formula higher, so one may still be lower. They rest partly on a stored DFT result in ABINIT's r²SCAN, shifted by a fit to the scale of our DFT code's r²SCAN, and partly on structures that a learned potential relaxed, and DFT didn't."]}, "run_times": {"this_property": ["Our DFT code, r²SCAN single point (28 atoms, 36 k-points): 11 s on 4 vCPUs (AMD EPYC).", "Our DFT code, HSE06 single point (28 atoms, 16 k-points): 35 s on 16 vCPUs (AMD EPYC).", "Our DFT code, r²SCAN single point with band energies (28 atoms, 90 k-points, bands at 4 k-points): 19 s on 4 vCPUs (AMD EPYC).", "Our DFT code, r²SCAN DFPT Γ-point phonons, permittivity and Born charges with their ground state (28 atoms, 36 k-points, further k-points of its own for the field's response): 73 s on 16 vCPUs (Intel Xeon).", "pydefect, finite-size charge corrections, 9 runs: 2 to 3 s each on 4 vCPUs (AMD EPYC), summing to 23 s.", "Its runs, timed or not, include those on the perfect crystal, and the semilocal search for the defect's structures."]}}